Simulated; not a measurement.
{"formula": "CuVO3F", "space_group": "P-1", "property": "Bader charges", "method": {"name": "r²SCAN+U (U = 3 eV on Cu and 1 eV on V), with Bader's analysis of the density", "program": "our DFT code", "known_error": "In our tests on over 100 crystals, our DFT code's and VASP's mean charges of an element differed by 0.01 e in the median, and by about 0.3 e at most, in perchlorates, where our DFT code's match a calculation with all the electrons."}, "notes": ["Sites are numbered by element in the order of the structure's list, and are given only where an element's atoms differ by 0.05 e or more.", "A Bader charge is not an oxidation state: in a salt it's usually smaller, and in an alloy it also counts how the atoms share the space.", "Our own script averages the atoms' charges, and gives any maximum of the density on a bond between two like atoms of a non-metal or metalloid to those atoms.", "The remaining notes are on the crystal's structure and ground state.", "In our tests on ten oxides and oxychlorides of divalent Cu, the gap in r²SCAN with a U missed measured ones by 0.4 eV on average, and was from 1.0 too narrow to 0.4 too wide.", "r²SCAN+U can choose the wrong magnetic order, or give one to a crystal that really has none."], "values": {"mean_charges_e": {"Cu": 1.35, "V": 2.38, "O": -1.0, "F": -0.74}, "charges_of_unlike_sites_e": {"O1": -1.05, "O2": -0.86, "O3": -1.09}, "mean_basin_volumes_Å3": {"Cu": 9.5, "V": 6.4, "O": 12.5, "F": 12.2}}, "structure": {"cell": {"a": 3.505, "b": 6.375, "c": 6.399, "alpha": 67.59, "beta": 87.94, "gamma": 83.44}, "sites": [["Cu", "2i", 0.2155, 0.3432, 0.205], ["V", "2i", 0.2416, 0.1683, 0.7869], ["O", "2i", 0.1898, 0.3939, 0.8859], ["O", "2i", 0.2234, 0.3062, 0.5146], ["O", "2i", 0.2526, 0.9166, 0.1445], ["F", "2i", 0.3083, 0.8571, 0.742]], "relaxed_in": "r²SCAN+U (U = 3 eV on Cu and 1 eV on V)", "starting_structure": "a calculated one from the Open Quantum Materials Database"}, "ground_state": {"method": "r²SCAN+U", "program": "our DFT code", "energy_above_hull_meV_per_atom": 0, "magnetic_order": "antiferromagnetic"}, "run_times": {"this_property": ["Our DFT code, r²SCAN+U single point with Bader charges (12 atoms, 324 k-points, spin-polarised): 88 s on 16 vCPUs (AMD EPYC)."]}}